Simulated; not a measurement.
{"formula": "Mn(NH3)2I2", "space_group": "C2/m", "property": "orbital make-up of the electronic states", "method": {"name": "r²SCAN+U+rVV10 (U = 1.7 eV on Mn), with Löwdin's projections of the states", "program": "our DFT code", "known_error": "In our tests on eleven compounds of Cr to Ni, VASP's U, which acts on other orbitals than our DFT code's, gave the d states 1 to 9 points more of the valence edge, in one made the lowest empty state another band's, and moved the d states' centre up by up to 0.4 eV and the anion's p down by up to 0.6 in the five where those were compared, while another choice of orbitals often changes a share by 10 to 60% of itself."}, "notes": ["Our DFT code projects the states on free atoms' orbitals, made orthogonal by Löwdin's method, and our own script averages over energy, so counts and shares are approximate.", "A shell's centre is the mean energy of the middle 80% of its filled states, over all its element's atoms, and its marks are the means around their 10% and 90% points. Its count includes its share of the bonds, so a formally empty shell has one too.", "What a shell has below the lowest energy that is counted, as in the 2s bands of N, O and F, is left out, so its count can be short.", "Energies are from the valence-band top, and states are counted down to −12 eV. A shell may have gaps between its marks, so its centre is a mean and needn't be a level. Weight in a distant band can pull a mark far out, and the centre too.", "The U lowers the filled states of the shell that it acts on and raises the empty ones, so these figures depend on its size.", "The shares of the highest filled and the lowest empty state are means over any states that are degenerate with them. Those within 0.3 eV can differ, since a flatter band nearby can outweigh that state.", "The rest of the states lies in shells that aren't named, such as most elements' outer s, or in no orbital, as between the atoms. At the lowest empty state it is so large that the named shells are a poor description. Most metals' empty p shells aren't projected on, so their neighbours' counts and shares take in part of that weight.", "These states are calculated without spin–orbit coupling, which would split I 5p.", "The remaining notes are on the crystal's structure and ground state.", "In our tests on oxides, the gap in r²SCAN with a U missed measured ones by 0.5 eV on average, and was about as often too wide as too narrow.", "r²SCAN+U+rVV10 can choose the wrong magnetic order, or give one to a crystal that really has none."], "values": {"filled_shells": {"Mn 3d": {"electrons_per_atom": 5.2, "centre_eV": -3.35, "lower_mark_eV": -4.5, "upper_mark_eV": -1.3}, "N 2p": {"electrons_per_atom": 4.4, "centre_eV": -6.27, "lower_mark_eV": -7.6, "upper_mark_eV": -3.2}, "H 1s": {"electrons_per_atom": 0.5, "centre_eV": -7.47, "lower_mark_eV": -7.7, "upper_mark_eV": -6.0}, "I 5p": {"electrons_per_atom": 5.6, "centre_eV": -1.52, "lower_mark_eV": -2.9, "upper_mark_eV": -0.5}}, "shares_within_0.3_eV_of_the_valence_band_top_percent": {"I 5p": 52, "Mn 3d": 27, "N 2p": 17, "H 1s": 1, "the rest": 4}, "shares_within_0.3_eV_of_the_conduction_band_bottom_percent": {"Mn 3d": 84, "H 1s": 2, "I 5p": 1, "N 2p": 1, "the rest": 12}, "shares_of_the_highest_filled_state_percent": {"I 5p": 44, "Mn 3d": 29, "N 2p": 22, "the rest": 5}, "shares_of_the_lowest_empty_state_percent": {"Mn 3d": 37, "H 1s": 16, "N 2p": 1, "I 5p": 1, "the rest": 46}}, "structure": {"cell": {"a": 8.906, "b": 8.717, "c": 4.28, "beta": 90.82}, "sites": [["Mn", "2a", 0, 0, 0], ["N", "4i", 0.2437, 0, 0.0027], ["H", "4i", 0.2883, 0, 0.785], ["H", "8j", 0.2117, 0.4068, 0.8854], ["I", "4h", 0, 0.239, 0.5]], "relaxed_in": "r²SCAN+U+rVV10 (U = 1.7 eV on Mn)", "starting_structure": "a guess, made by putting other elements into another crystal's structure, and relaxing or resizing it with learned potentials"}, "ground_state": {"method": "r²SCAN+U+rVV10", "program": "our DFT code", "energy_above_hull_meV_per_atom": 0, "magnetic_order": "antiferromagnetic"}, "notes_on_the_results": {"notes": ["The remaining notes are on the crystal's structure and ground state.", "The crystal's relaxation began in space group C2 with 11 atoms in the primitive cell, and ended within 0.03 Å of the higher symmetry of space group C2/m."]}, "run_times": {"this_property": ["Our DFT code, r²SCAN+U+rVV10 single point with density of states (22 atoms, 48 k-points, 567-point k-mesh for the density of states, spin-polarised): 62 s on 16 vCPUs (Intel Xeon)."]}}